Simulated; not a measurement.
{"formula": "NaNiF3", "space_group": "Cmcm", "property": "band gap and magnetic moments under pressure", "method": {"name": "r²SCAN+U (U = 2.4 eV on Ni), from cells of slightly less and more volume with the shape and atoms relaxed, at 0 K", "program": "dft", "known_error": "In our tests of r²SCAN on nine mostly stiff crystals without moments, the gap's dE/d ln V was on average 1.0 eV from the measured one and its dE/dP 7 meV per GPa, though a soft crystal's error per GPa can be many times that, and those tests say nothing of a magnet's slopes."}, "notes": ["The remaining notes are on the crystal's structure and ground state.", "The measured crystal that matches it was made under high pressure, and may be only metastable at normal pressure.", "A real form can lie above another if it is made at high pressure or temperature. DFT can also misrank two forms, as r²SCAN puts rutile above anatase, and hcp Co above bcc.", "In our tests on five chlorides and bromides, the gap in r²SCAN with a U was up to 1.5 eV too narrow. We have tested no fluoride, whose gap may be several eV too narrow.", "r²SCAN+U can choose the wrong magnetic order, or give one to a crystal that really has none."], "caution": "Some of these results are doubtful; see the notes after them.", "structure": {"cell": {"a": 3.007, "b": 9.968, "c": 7.353}, "sites": [["Na", "4c", 0, 0.2534, 0.25], ["Ni", "4a", 0, 0, 0], ["F", "4c", 0, 0.9233, 0.25], ["F", "8f", 0, 0.3707, 0.5586]], "relaxed_in": "r²SCAN+U (U = 2.4 eV on Ni)", "starting_structure": "a measured one from the Crystallography Open Database"}, "values": {"gap_slope_with_pressure_meV_per_GPa": 1.2, "gap_slope_with_log_volume_eV": -0.09, "least_direct_gap_slope_with_log_volume_eV": -0.35, "log_moment_slope_with_log_volume": 0.0, "hydrostatic_bulk_modulus_GPa": 75.7}, "ground_state": {"method": "r²SCAN+U", "program": "dft", "energy_above_hull_meV_per_atom": 14, "band_gap_eV": 5.15, "magnetic_order": "antiferromagnetic"}, "notes_on_the_results": {"notes": ["With 2% less and more volume (steps of 0.02 in ln V), and the shape and atoms relaxed, in the same magnetic order, the pressure changes by +1.59 and −1.44 GPa, which is a bulk modulus of 75.7 GPa. Each 1% of volume changes a by 0.28%, b by 0.48% and c by 0.24%.", "The r²SCAN+U gap changes by +2 meV when squeezed and by −2 meV when stretched, so dE/d ln V is −0.09 eV and dE/dP is 1.2 meV per GPa.", "The least direct gap changes by +7 meV when squeezed and by −7 meV when stretched, so its dE/d ln V is −0.35 eV and its dE/dP is 4.7 meV per GPa.", "The integral of the spin density's size, which is 0.40 μB per atom, changes by 0.00% when squeezed and by 0.00% when stretched, so d ln m/d ln V is 0.00.", "A slope of under 1 eV in the volume is within the method's error, so even its sign is unsure.", "The remaining notes are on the crystal's structure and ground state.", "The crystal lies 14 meV per atom above another structure of this formula, a measured one (COD 1546377) in space group Pnma."]}, "run_times": {"this_property": ["r²SCAN+U relaxation in a fixed cell, 6 runs (10 atoms, 400 k-points, spin-polarised): from 14 s (1 step) to 25 s (4 steps) on 16 vCPUs (AMD EPYC), summing to 2.0 min.", "r²SCAN+U single point with band energies, 3 runs (10 atoms, 400 k-points, bands at 64 k-points, spin-polarised): 10 to 12 s each on 16 vCPUs (AMD EPYC), summing to 33 s.", "Together these used 41 vCPU-minutes."]}}